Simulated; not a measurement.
{"formula": "YPtZn2", "space_group": "Cmcm", "property": "orbital make-up of the electronic states", "method": {"name": "r²SCAN, with Löwdin's projections of the states", "program": "our DFT code", "known_error": "In our tests on 61 crystals, our DFT code and VASP agreed within 0.05 eV on a centre and 1 point on a share nine times in ten, but another choice of orbitals often changes a share by 10 to 60% of itself, and typically moves a centre by 0.1 eV, or by 0.3 for an early metal's d and 0.7 for a metal's p."}, "notes": ["Our DFT code projects the states on free atoms' orbitals, made orthogonal by Löwdin's method, and our own script averages over energy, so counts and shares are approximate.", "A shell's centre is the mean energy of the middle 80% of its filled states, over all its element's atoms, and its marks are the means around their 10% and 90% points. Its count includes its share of the bonds, so a formally empty shell has one too.", "In our tests against measurement (in arXiv:1505.05245 and arXiv:2007.11150), r²SCAN put the d states of Zn and Cd 1.6 to 3.2 eV too high.", "Energies are from the Fermi level, and states are counted down to −12 eV, or −17 for Y 4d and Zn 3d. A shell may have gaps between its marks, so its centre is a mean and needn't be a level. Weight in a distant band can pull a mark far out, and the centre too.", "Densities of states are of both spins, and are converged to about 5%, except beside narrow peaks and in dips. Those at the Fermi level are averaged over about 0.1 eV, so beside a steep edge they take in its tail.", "The d shell of Y is wide enough to take in part of the neighbours' states, so its weight in the filled states and at the Fermi level can be too high.", "These states are calculated without spin–orbit coupling, which would split Pt 5d."], "caution": "Some of these results are doubtful; see the notes after them.", "values": {"filled_shells": {"Y 4d": {"electrons_per_atom": 2.4, "centre_eV": -2.63, "lower_mark_eV": -6.2, "upper_mark_eV": -0.3}, "Pt 5d": {"electrons_per_atom": 9.2, "centre_eV": -3.5, "lower_mark_eV": -5.2, "upper_mark_eV": -2.2}, "Zn 3d": {"electrons_per_atom": 10.0, "centre_eV": -7.36, "lower_mark_eV": -7.7, "upper_mark_eV": -6.9}}, "states_at_the_fermi_level_per_eV_per_atom": 0.54, "mean_states_per_eV_per_atom_in_ranges_from_the_fermi_level": {"−1.5 to 0 eV": 0.42, "−0.3 to 0 eV": 0.53, "0 to 0.3 eV": 0.55, "0 to 1.5 eV": 0.43}, "shares_at_the_fermi_level_percent": {"Y 4d": 43, "Pt 5d": 8, "Zn 3d": 1, "the rest": 48}, "states_at_the_fermi_level_per_eV_per_atom_of_its_element": {"Y 4d": 0.92, "Pt 5d": 0.18, "Zn 3d": 0.011}}, "structure": {"cell": {"a": 4.341, "b": 9.682, "c": 6.917}, "sites": [["Y", "4c", 0, 0.0822, 0.25], ["Pt", "4c", 0, 0.79, 0.25], ["Zn", "8f", 0, 0.3691, 0.0594]], "relaxed_in": "r²SCAN", "starting_structure": "a calculated one from the Alexandria database"}, "ground_state": {"method": "r²SCAN", "program": "our DFT code", "energy_above_hull_meV_per_atom": 33, "magnetic_order": "none"}, "notes_on_the_results": {"notes": ["Within 1.5 eV of the Fermi level the density of states, per eV and atom and averaged over about 0.1 eV, is highest (0.63) at +0.70 eV. It stays above half of that from −0.88 to +1.03 eV. Within 1.5 eV of the Fermi level it is lowest (0.16) at the upper end of that range.", "The rest of the states lies in shells that aren't named, such as most elements' outer s, or in no orbital, as between the atoms. At the Fermi level it is so large that the named shells are a poor description. Most metals' empty p shells aren't projected on, so their neighbours' counts and shares take in part of that weight."]}, "run_times": {"this_property": ["Our DFT code, r²SCAN single point with density of states (8 atoms, 405 k-points, 2,890-point k-mesh for the density of states): 19 s on 16 vCPUs (AMD EPYC)."]}}